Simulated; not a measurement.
{"formula": "Ba3ZnSb2O9", "space_group": "P6_3/mmc", "property": "relaxed structure and ground state", "method": {"name": "r²SCAN", "program": "dft", "spin_orbit_shift_from": {"band gap": "r²SCAN+SOC", "formation energy": "r²SCAN+SOC"}, "in_general": "The crystal is relaxed with density functional theory in a plane-wave PAW code, using r²SCAN, a meta-GGA functional, with spin. DFT starts from a learned potential's guess (PET-MAD or PET-OMat) where that lies near the starting structure, and from the starting structure too where the guess goes far. A few collinear magnetic orders are tried wherever a moment survives, and the relaxation keeps the starting symmetry unless such an order lowers it. All this is at 0 K, for perfectly ordered crystals, without zero-point energy, spin–orbit coupling, a Hubbard U or long-range dispersion forces."}, "structure": {"cell": {"a": 5.865, "c": 14.493}, "sites": [["Ba", "2b", 0, 0, 0.25], ["Ba", "4f", "1/3", "2/3", 0.088], ["Zn", "2a", 0, 0, 0], ["Sb", "4f", "1/3", "2/3", 0.6516], ["O", "6h", 0.5185, 0.037, 0.25], ["O", "12k", 0.1693, 0.3386, 0.5841]], "relaxed_in": "r²SCAN", "starting_structure": "a measured one from the Crystallography Open Database", "before_relaxation": {"space_group": "P6_3/mmc", "cell": {"a": 5.854, "c": 14.45}, "sites": [["Ba", "2b", 0, 0, 0.25], ["Ba", "4f", "1/3", "2/3", 0.0898], ["Zn", "2a", 0, 0, 0], ["Sb", "4f", "1/3", "2/3", 0.6518], ["O", "6h", 0.5191, 0.0382, 0.25], ["O", "12k", 0.1693, 0.3386, 0.5843]]}}, "values": {"volume_Å3_per_atom": 14.39, "density_g_per_cm3": 6.65, "formation_energy_eV_per_atom": -2.322, "cohesive_energy_eV_per_atom": 4.87, "band_gap_eV": 3.08, "least_direct_gap_eV": 3.08, "formation_energy_with_spin_orbit_eV_per_atom": -2.317, "band_gap_with_spin_orbit_eV": 3.09, "magnetic_order": "none"}, "measured": ["Measured at an unlisted temperature: a = 5.854 Å and c = 14.450 Å (Lufaso et al., Chemistry of Materials, 2005; COD 4000605). The relaxed volume is 0.7% larger. In the measured cell, the relaxed fractional coordinates put every atom within 0.03 Å of its measured place."], "notes_on_the_results": {"notes": ["Relaxed Ba₃ZnSb₂O₉: space group P6_3/mmc, 30 atoms in the primitive cell, 14.39 Å³ per atom, 6.65 g/cm³", "Neighbours: Ba1 has 12 O (6 at 2.94 and 6 at 2.96 Å) [BaO₁₂ anticuboctahedron]. Ba2 has 12 O (6 at 2.93, 3 at 3.00 and 3 at 3.01 Å) [BaO₁₂ cuboctahedron]. Zn has 6 O at 2.11 Å [ZnO₆ octahedron]. Sb has 6 O (3 at 1.93 and 3 at 2.07 Å) [SbO₆ octahedron, angles 78 to 97°]. O1 has 2 Sb at 2.07 Å (87° apart) and 4 Ba (2 at 2.94 and 2 at 3.01 Å). O2 has 1 Sb at 1.93 Å, 1 Zn at 2.11 Å (Sb–O–Zn 175°) and 4 Ba (2 at 2.93, 1 at 2.96 and 1 at 3.00 Å). The shortest Sb–Sb distance is 2.85 Å, Ba–Sb 3.47 Å and Ba–Zn 3.62 Å.", "Formation energy: −2.322 eV per atom, from bcc Ba (space group Im-3m), hcp Zn (space group P6_3/mmc), rhombohedral Sb (space group R-3m) and O₂ molecules.", "Magnetism: no moments survive from a start with parallel spins.", "Band gap (r²SCAN): 3.08 eV, direct, at Γ.", "Band gap in r²SCAN, with spin–orbit coupling: 3.09 eV, against 3.08 eV without it. With it the gap is direct, or nearly so.", "In r²SCAN the coupling raises the formation energy by 0.005 eV per atom, to −2.317."]}, "run_times": {"this_calculation": ["r²SCAN single point, 2 runs (30 atoms, 32 k-points): 15 s and 31 s (spin-polarised) on 4 vCPUs (Intel Xeon).", "r²SCAN single point (30 atoms, 147 k-points): 8 s on 16 vCPUs (AMD EPYC).", "r²SCAN relaxation (30 atoms, 32 k-points, 6 steps): 8 s on 16 vCPUs (AMD EPYC).", "r²SCAN single point with band energies (30 atoms, 32 k-points, bands at 40 k-points): 12 s on 16 vCPUs (AMD EPYC).", "r²SCAN single point with band energies (30 atoms, 32 k-points, bands at 3 k-points): 16 s on 4 vCPUs (Intel Xeon).", "r²SCAN+SOC single point with band energies (30 atoms, 32 k-points, bands at 7 k-points): 36 s on 16 vCPUs (Intel Xeon).", "Together these used 21 vCPU-minutes."]}}